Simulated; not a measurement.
{"formula": "YInSeS", "space_group": "R3m", "property": "band gap under pressure", "method": {"name": "r²SCAN+rVV10, from cells of slightly less and more volume with the shape and atoms relaxed, at 0 K", "program": "dft", "known_error": "In our tests of r²SCAN on nine mostly stiff crystals without moments, the gap's dE/d ln V was on average 1.0 eV from the measured one and its dE/dP 7 meV per GPa, though a soft crystal's error per GPa can be many times that."}, "notes": ["Its molecules, chains or layers are only weakly bound to one another, so the modulus, and any slope per GPa, is rough."], "caution": "The crystal's structure or ground state is in some doubt; see the notes after the results.", "structure": {"cell": {"a": 4.032, "c": 23.088}, "sites": [["Y", "3a", 0, 0, 0], ["In", "3a", 0, 0, 0.169], ["Se", "3a", 0, 0, 0.591], ["S", "3a", 0, 0, 0.3925]], "relaxed_in": "r²SCAN+rVV10", "starting_structure": "a calculated one from the Alexandria database"}, "values": {"gap_slope_with_pressure_meV_per_GPa": -179, "gap_slope_with_log_volume_eV": 6.3, "least_direct_gap_slope_with_log_volume_eV": 5.04, "hydrostatic_bulk_modulus_GPa": 35.1}, "ground_state": {"method": "r²SCAN+rVV10", "program": "dft", "energy_above_hull_meV_per_atom": 86, "band_gap_eV": 1.09, "magnetic_order": "none"}, "notes_on_the_results": {"notes": ["With 2% less and more volume (steps of 0.02 in ln V), and the shape and atoms relaxed, the pressure changes by +0.76 and −0.65 GPa, which is a bulk modulus of 35.1 GPa. Each 1% of volume changes a by 0.28% and c by 0.45%.", "The r²SCAN+rVV10 gap changes by −129 meV when squeezed and by +123 meV when stretched, so dE/d ln V is 6.30 eV and dE/dP is −179.2 meV per GPa.", "The least direct gap changes by −105 meV when squeezed and by +97 meV when stretched, so its dE/d ln V is 5.04 eV and its dE/dP is −143.5 meV per GPa.", "The remaining notes are on the crystal's structure and ground state.", "At its size, the gap in r²SCAN+rVV10 is typically 20 to 40% too narrow, by our tests, and can be under half the real one."]}, "run_times": {"this_property": ["r²SCAN+rVV10 relaxation in a fixed cell, 5 runs (4 atoms, 392 k-points): from 15 s (1 step) to 34 s (5 steps) on 4 vCPUs (Intel Xeon), summing to 2.1 min.", "r²SCAN+rVV10 single point with band energies, 3 runs (4 atoms, bands at 39 k-points): from 8 s (100 k-points) to 12 s (256 k-points) on 4 vCPUs (Intel Xeon), summing to 30 s.", "Together these used 10 vCPU-minutes."]}}